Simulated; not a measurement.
{"formula": "BaMgAuZn2", "space_group": "Imm2", "property": "relaxed structure and formation energy", "method": {"name": "r²SCAN", "program": "dft", "known_error": "On alloys and other crystals with few anions or none in our tests, it missed measured formation enthalpies by 0.05 eV per atom and volumes by 1.5% on average. Its competing phases and elements may have used any of our builds. Put on one zero, their energies agreed within 0.13 meV per atom in nine of ten, but about one magnetic run in fifty ended in another state."}, "notes": ["A learned potential took the relaxation's first steps, and DFT finished it. No distortion of lower symmetry was looked for, except any that an order of spins or orbitals brings, so the crystal may be unstable against one.", "The values with spin–orbit coupling rest on a further run, with no atom moved. All the others leave it out.", "The hull is built from a list of measured and predicted phases of these elements, in the same method. Most of those were relaxed by a learned potential and then loosely by DFT, which in a few left the potential's cell as it was.", "In our tests the cohesive energies of 22 transition metals missed by 0.4 eV per atom on average, and a compound carries its elements' errors in proportion.", "The states at the Fermi level are averaged over about 0.1 eV.", "A label such as Zn1 counts that element's sites, in the structure's order.", "The formation energy is relative to bcc Ba, hcp Mg, fcc Au and hcp Zn.", "Our list of phases has no other structure of this formula, so none was compared."], "values": {"formation_energy_eV_per_atom": -0.38, "energy_above_hull_meV_per_atom": 75, "cohesive_energy_eV_per_atom": 2.4, "band_gap_eV": 0.0, "states_at_fermi_level_per_eV_per_atom": 0.6, "unenhanced_sommerfeld_coefficient_mJ_per_K2_per_mol_of_atoms": 1.42, "density_g_per_cm3": 6.87, "volume_Å3_per_atom": 23.66, "magnetic_order": "none", "formation_energy_with_spin_orbit_eV_per_atom": -0.386, "band_gap_with_spin_orbit_eV": 0.0, "states_at_fermi_level_with_spin_orbit_per_eV_per_atom": 0.57, "dimensions_of_bonding": 3, "is_polar": true, "nearest_neighbours_Å": {"Zn–Zn": 2.66, "Mg–Au": 2.71, "Ba–Au": 3.41}, "neighbours": {"Ba": "4 Au at 3.41 Å, 8 Zn (4 at 3.46, 2 at 3.72 and 2 at 3.77 Å) and 4 Mg (2 at 3.74 and 2 at 3.75 Å)", "Mg": "2 Au at 2.71 Å, 6 Zn (2 at 2.77 and 4 at 3.13 Å) and 4 Ba (2 at 3.74 and 2 at 3.75 Å) [distorted cuboctahedron]", "Au": "2 Mg at 2.71 Å, 3 Zn (1 at 2.80 and 2 at 2.82 Å) and 4 Ba at 3.41 Å", "Zn1": "2 Zn at 2.66 Å, 2 Mg at 2.77 Å, 1 Au at 2.80 Å and 4 Ba at 3.46 Å", "Zn2": "2 Zn at 2.66 Å, 2 Au at 2.82 Å, 4 Mg at 3.13 Å and 4 Ba (2 at 3.72 and 2 at 3.77 Å)"}, "lowest_mixture_of_other_formulas": [{"formula": "BaZn5", "space_group": "Cmcm", "share_of_atoms": 0.48, "formation_energy_eV_per_atom": -0.26, "structure_is_from": "the Materials Project"}, {"formula": "BaMg2Au2", "space_group": "I4/mmm", "share_of_atoms": 0.3, "formation_energy_eV_per_atom": -0.65, "structure_is_from": "OQMD"}, {"formula": "BaMg4Au2", "space_group": "P4_2/mnm", "share_of_atoms": 0.14, "formation_energy_eV_per_atom": -0.519, "structure_is_from": "Alexandria"}, {"formula": "BaAu", "space_group": "Pnma", "share_of_atoms": 0.08, "formation_energy_eV_per_atom": -0.789, "structure_is_from": "the Materials Project"}], "energy_above_that_mixture_meV_per_atom": 75}, "structure": {"cell": {"a": 4.319, "b": 4.537, "c": 12.071}, "sites": [["Ba", "2a", 0, 0, 0], ["Mg", "2b", 0, 0.5, 0.2474], ["Au", "2a", 0, 0, 0.6113], ["Zn", "2a", 0, 0, 0.3791], ["Zn", "2b", 0, 0.5, 0.7505]], "relaxed_in": "r²SCAN", "before_relaxation": {"source": "a calculated one from the Alexandria database", "space_group": "Imm2", "cell": {"a": 4.447, "b": 4.527, "c": 12.134}, "sites": [["Ba", "2a", 0, 0, 0], ["Mg", "2b", 0, 0.5, 0.2476], ["Au", "2a", 0, 0, 0.6135], ["Zn", "2a", 0, 0, 0.3826], ["Zn", "2b", 0, 0.5, 0.753]]}}, "notes_on_the_results": {"notes": ["No lower state came from starting with parallel spins."]}, "run_times": {"relaxation_and_ground_state": ["The learned potential PET-MAD, first guess at the structure, which DFT may not use (5 atoms): 13 s on 4 vCPUs (AMD EPYC).", "r²SCAN single point, 5 runs (5 atoms): from 9 s (256 k-points, light settings) to 16 s (864 k-points) on 4 vCPUs (AMD EPYC), summing to 65 s.", "r²SCAN relaxation (5 atoms, 320 k-points, 5 steps): 19 s on 4 vCPUs (AMD EPYC).", "r²SCAN relaxation (5 atoms, 864 k-points, 7 steps): 12 s on 16 vCPUs (AMD EPYC).", "r²SCAN single point with band energies (5 atoms, 392 k-points, bands at 306 k-points): 33 s on 4 vCPUs (AMD EPYC).", "r²SCAN single point with density of states (5 atoms, 147 k-points, 1,176-point k-mesh for the density of states): 23 s on 4 vCPUs (AMD EPYC).", "r²SCAN+SOC single point with density of states (5 atoms, 147 k-points, 1,176-point k-mesh for the density of states): 24 s on 16 vCPUs (AMD EPYC).", "Together these used 20 vCPU-minutes."]}}